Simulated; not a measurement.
{"formula": "Ca4CoO6", "space_group": "R-3c", "property": "surface energy and band edges", "of": {"face": "(0 2 -2 1)", "terminations": ["O, with Ca2O (out of Ca2O2) at 0.58 Å and O at 0.95 Å beneath it as cut", "O (out of Ca2O2), with O at 0.41 Å and Ca2Co at 1.00 Å beneath it as cut"]}, "method": {"name": "r²SCAN+U (U = 2.3 eV on Co) on a slab", "program": "dft"}, "notes": ["The cut isn't flat, but goes round some atoms.", "The cut breaks 30.9 Ca–O (2.29 to 2.60 Å) and 1.4 Co–O (1.93 Å) bonds per nm², for the two new faces together.", "The slab's two sides differ, so its energy and stress are their means, and any pair of numbers is in the order of the terminations.", "In the slab's middle, the orbitals that have a U started from the crystal's own filling. Near its faces they went on from a thinner slab's, which had started from that too. The free atoms were slightly shaken. The outer ions' other fillings weren't searched, and one may lie lower.", "The slab is bare and stoichiometric. A learned potential (PET-OMat) chose its cut and starting positions, from which r²SCAN+U relaxed it, with its middle held.", "The remaining notes are on the crystal's structure and ground state.", "In our tests on oxides, the gap in r²SCAN with a U missed measured ones by 0.5 eV on average, and was about as often too wide as too narrow.", "r²SCAN+U can choose the wrong magnetic order, or give one to a crystal that really has none."], "caution": "Some of these results are doubtful; see the notes after them.", "values": {"mean_surface_energy_J_per_m2": null, "ionisation_energy_eV": null, "electron_affinity_eV": null}, "structure": {"cell": {"a": 9.114, "c": 11.065}, "sites": [["Ca", "6a", 0, 0, 0.25], ["Ca", "18e", 0.369, 0, 0.25], ["Co", "6b", 0, 0, 0], ["O", "36f", 0.0293, 0.1846, 0.4003]], "relaxed_in": "r²SCAN+U (U = 2.3 eV on Co)", "starting_structure": "a calculated one from the Alexandria database", "slab": {"atoms": 110, "thickness_A": 18.6, "surface_cell": {"a": 9.06, "b": 9.06, "gamma": 60.4}}}, "ground_state": {"method": "r²SCAN+U", "program": "dft", "energy_above_hull_meV_per_atom": 20, "magnetic_order": "antiferromagnetic"}, "notes_on_the_results": {"notes": ["The slab, or the cell that it's set against, may not have kept the crystal's state of spins and orbitals. So its figures are unreliable, and none is given as a value."], "on_the_method": {"known_error": "None applies, since it gives no value."}}, "run_times": {"this_property": ["The learned potential PET-OMat, first guess at the structure, which DFT may not use (22 atoms): 14 s on 4 vCPUs (AMD EPYC).", "The learned potential PET-OMat, screening and relaxations of candidate slabs, 4 runs: from 48 s (at most 96 atoms, 1 face) to 3.6 min (at most 96 atoms, 10 faces) on 16 vCPUs, summing to 9.8 min.", "r²SCAN+U relaxation in a fixed cell, 11 runs (spin-polarised): from 43 s (22 atoms, 63 k-points, 5 steps) to 7.4 min (66 atoms, 4 k-points, cell with vacuum, 7 steps) on 16 vCPUs, summing to 35 min.", "r²SCAN+U single point, 16 runs (spin-polarised): from 15 s (22 atoms, 63 k-points) to 14 min (110 atoms, 9 k-points, cell with vacuum) on 16 vCPUs, summing to 68 min.", "r²SCAN+U single point with band energies, 4 runs (spin-polarised): from 12 s (22 atoms, 32 k-points, bands at 1 k-point) to 23 min (110 atoms, 12 k-points, bands at 17 k-points, cell with vacuum) on 16 vCPUs, summing to 38 min.", "HSE06 single point with band energies (22 atoms, 32 k-points, bands at 2 k-points, spin-polarised): 92 s on 16 vCPUs (AMD EPYC).", "HSE06 single point, with its SCF unconverged (66 atoms, 4 k-points, spin-polarised, cell with vacuum): 12 min on 16 vCPUs (AMD EPYC).", "HSE06 single point (66 atoms, 4 k-points, spin-polarised, cell with vacuum): 1.9 h on 16 vCPUs (AMD EPYC).", "r²SCAN+U relaxation in a fixed cell, with its SCF unconverged (88 atoms, 6 k-points, spin-polarised, cell with vacuum): 22 min on 16 vCPUs (Intel Xeon).", "r²SCAN+U relaxation in a fixed cell, unfinished (88 atoms, 6 k-points, spin-polarised, cell with vacuum): 5.0 h on 32 vCPUs (Intel Xeon).", "r²SCAN+U single point, with its SCF unconverged, 2 runs (110 atoms, 36 k-points, spin-polarised, cell with vacuum): 2.5 to 4.5 h each on 32 vCPUs (Intel Xeon).", "r²SCAN+U single point, out of memory (110 atoms, 36 k-points, spin-polarised, cell with vacuum): 25 s on 32 vCPUs (Intel Xeon).", "Together these used 465 vCPU-hours.", "These runs were for 6 cuts of its faces together."]}}